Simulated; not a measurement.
{"formula": "BiS2", "space_group": "C2/m", "property": "lattice thermal conductivity", "of": {"temperature_K": 300}, "method": {"name": "the phonons' Boltzmann equation with three-phonon, four-phonon and isotope scattering, and wave-like tunnelling between branches, on forces from r²SCAN+rVV10", "program": "The DFT code, phono3py 4.13 and FourPhonon 1.3, with our own scripts for the force constants", "known_error": "In our test of r²SCAN+rVV10 near 300 K on 14 crystals of layers or chains, and none of molecules, it was typically a factor of 1.4 from the measured value, and mostly too high."}, "notes": ["The conductivity is a mean over directions, for the perfect lattice as it is at 0 K, whether or not that survives to this temperature.", "The force constants were fitted to the forces in 118 randomly displaced supercells, with Born charges found by perturbation theory with r²SCAN.", "Across weak bonds the value is the least sure: in three layered crystals, other random supercells moved it by 11 to 24%, and the ratio of the best direction to the worst by up to 37%.", "The strongest bonds set the cubic forces' share, which says little of a loosely held atom.", "The carriers' medians are weighted by the heat that each mode carries, and that of the free path needn't be the product of the other two. These medians follow whichever modes still carry the heat, so more scattering can raise them.", "The carriers' speed along a direction is only its part that way, and the figures that name no direction are of the mean.", "Branches are counted from the lowest at each wavevector.", "The phonons' mesh has 750 wavevectors, and a listed mode's share of the heat is that of all its equivalent wavevectors together. The modes nearest Γ also stand for the longer waves that the mesh misses, so their shares, and those of the lowest frequencies, depend on the mesh.", "Tunnelling between branches is in the conductivity, and is left out of the shares of the heat and of the medians. Tunnelling isn't calculated again for any figure in grains, with one isotope or without four-phonon scattering.", "The grains' walls are taken to scatter every phonon.", "Wavevectors q are in the reciprocal axes of the conventional cell.", "The vibrations are calculated without spin–orbit coupling, which can shift them with such heavy atoms.", "The remaining notes are on the crystal's structure and ground state.", "Without spin–orbit coupling, the gap in r²SCAN+rVV10 of a compound of Pb, Bi or Po can be far wider than the real one, as it is in PbTe and Bi₂Te₃.", "With spin–orbit coupling a gap in r²SCAN+rVV10 is usually too narrow, so it needn't be nearer the real one than the gap without."], "caution": "Some of these results are doubtful; see the notes after them.", "structure": {"cell": {"a": 15.835, "b": 4.021, "c": 11.404, "beta": 127.47}, "sites": [["Bi", "4i", 0.1053, 0, 0.3844], ["Bi", "4i", 0.203, 0, 0.1047], ["S", "4i", 0.1565, 0, 0.841], ["S", "4i", 0.2866, 0, 0.6509], ["S", "4i", 0.4229, 0, 0.4653], ["S", "4i", 0.4642, 0, 0.052]], "relaxed_in": "r²SCAN+rVV10", "starting_structure": "a calculated one from the Materials Project"}, "values": {"conductivity_W_per_m_K": 1.6, "conductivity_by_axis_W_per_m_K": {"a": 1.7, "b": 2.5, "c": 1.1}, "principal_conductivities_W_per_m_K": [0.72, 1.7, 2.5], "isotopically_pure_conductivity_W_per_m_K": 1.6, "conductivity_in_100_nm_grains_W_per_m_K": 1.2, "lattice_thermal_diffusivity_mm2_per_s": 1.0, "isochoric_heat_capacity_MJ_per_m3_K": 1.6, "heat_carriers": {"median_free_path_nm": 20, "median_speed_km_per_s": 1.6, "median_lifetime_ps": 13, "percent_of_heat_capacity_that_carries_half_the_heat": 1.1}, "heat_carriers_along_the_best_direction": {"median_speed_km_per_s": 1.3, "median_lifetime_ps": 8.6, "percent_of_heat_capacity_that_carries_half_the_heat": 1.8}, "heat_carriers_along_the_worst_direction": {"median_speed_km_per_s": 0.92, "median_lifetime_ps": 18, "percent_of_heat_capacity_that_carries_half_the_heat": 0.33}, "frequency_below_which_heat_is_carried_cm-1": {"50%": 30, "90%": 104}, "percent_of_heat_by_frequency_cm-1": {"0 to 20": 24, "20 to 40": 42, "40 to 60": 13, "60 to 80": 8, "80 to 100": 2, "100 to 120": 2, "120 to 140": 2, "140 to 160": 3, "over 160": 4}, "percent_of_heat_by_branch": {"1": 18, "2": 22, "3": 22, "4": 7, "5": 3, "6": 2, "7 to 36": 26}, "modes_that_carry_the_most_heat": [{"branch": 3, "at": "q = (1/5, 0, −1/5)", "equivalent_wavevectors": 2, "frequency_cm-1": 20, "speed_km_per_s": 3.5, "lifetime_ps": 63, "percent_of_heat": 4.2}, {"branch": 3, "at": "q = (1/5, 0, 0)", "equivalent_wavevectors": 2, "frequency_cm-1": 20, "speed_km_per_s": 3.8, "lifetime_ps": 50, "percent_of_heat": 3.4}, {"branch": 3, "at": "q = (0, 1/15, 0)", "equivalent_wavevectors": 2, "frequency_cm-1": 20, "speed_km_per_s": 3.5, "lifetime_ps": 42, "percent_of_heat": 2.6}, {"branch": 2, "at": "q = (1/5, 1/15, −1/5)", "equivalent_wavevectors": 4, "frequency_cm-1": 16, "speed_km_per_s": 1.9, "lifetime_ps": 81, "percent_of_heat": 2.5}, {"branch": 3, "at": "q = (1/5, 1/15, 0)", "equivalent_wavevectors": 4, "frequency_cm-1": 26, "speed_km_per_s": 3.0, "lifetime_ps": 24, "percent_of_heat": 1.9}, {"branch": 3, "at": "q = (1/5, 1/15, −1/5)", "equivalent_wavevectors": 4, "frequency_cm-1": 28, "speed_km_per_s": 3.1, "lifetime_ps": 21, "percent_of_heat": 1.9}, {"branch": 2, "at": "q = (1/5, 1/15, 0)", "equivalent_wavevectors": 4, "frequency_cm-1": 16, "speed_km_per_s": 2.0, "lifetime_ps": 50, "percent_of_heat": 1.7}, {"branch": 2, "at": "q = (0, 1/15, 0)", "equivalent_wavevectors": 2, "frequency_cm-1": 12, "speed_km_per_s": 2.2, "lifetime_ps": 61, "percent_of_heat": 1.5}], "heat_capacity_weighted_anharmonic_linewidth_percent_of_frequency": 4.3, "cubic_forces_at_classical_thermal_displacements_percent_of_harmonic": 19, "four_phonon_percent_of_heat_carrying_phonons_scattering": 12, "tunnelling_percent_of_conductivity": 12}, "ground_state": {"method": "r²SCAN+rVV10", "program": "dft", "energy_above_hull_meV_per_atom": 11, "magnetic_order": "none"}, "notes_on_the_results": {"notes": ["The direction of the lowest principal value lies 4° from the normal to a and b.", "The conductivity would be 13% higher without four-phonon scattering, and 2% lower in the relaxation-time approximation.", "Our own correction for the longest sound waves, which phono3py's mesh samples poorly, gives 11% of the conductivity.", "At 300 K its phonons are strongly damped. Heat then also shifts their frequencies, which is left out, and can change the value by a third or more.", "A separate calculation of its harmonic spectrum, by frozen waves, found no imaginary mode at its own wavevectors."]}, "run_times": {"this_property": ["Drawing of randomly displaced supercells: 1 s on 4 vCPUs (Intel Xeon).", "r²SCAN+rVV10 single point, 122 runs: from 15 s (36 atoms, 8 k-points) to 1.7 min (60 atoms, 4 k-points) on 16 vCPUs, summing to 70 min.", "r²SCAN DFPT permittivity and Born charges with their ground state (12 atoms, 60 k-points, 120-point k-mesh for the field's response in a reduced basis): 4.3 min on 16 vCPUs (AMD EPYC).", "phono3py and FourPhonon, phonon Boltzmann transport with three-phonon scattering and randomly sampled four-phonon processes, after a fit of force constants to given forces (12 atoms, 750 three-phonon q-points): 5.6 min on 16 vCPUs (Intel Xeon).", "Together these used 21 vCPU-hours."]}}